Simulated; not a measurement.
{"series": "Capture at the levels of Zn_Al in wurtzite AlN", "what_changes": "the charge", "about": "These values are gathered from the members' own records, and the series may have further members that aren't given here. A pair of members is compared in the methods that have both. The methods disagree on it if two put it in opposite orders, each by more than any stated margin, and it's otherwise too close to tell if one is within that margin. Signs are counted likewise. A percentage is null where the mean size is within the margin. Agreement between methods doesn't show that they're right.", "quantities": [{"quantity": "the level above the valence band, in eV", "methods_and_checks": ["DFT, in supercells of 120 to 224 sites, with the screened hybrid HSE06, r²SCAN with 1/ε∞ of exact exchange (DD-r²SCAN), the middle-range hybrid HISS and plain r²SCAN. Each has its own band edges and its own curves, along the line between the two charges' minima. A small v is a vacancy. HSE06's levels passed their lab check, missing 55 measured ones, mostly in Si, Ge and GaN, by 0.13 eV on average (10% of the gap), while HISS's and r²SCAN's failed it. HSE06's differences within a host missed by 0.14 eV, nearly their own mean size, its only three in oxides were about 0.4 eV too shallow, and no gate oxide or silicon nitride was checked."], "members": [{"member": "(+1/0)", "note": "It's outside the gap in r²SCAN.", "HSE06": 0.13, "DD-r²SCAN": 0.56, "HISS": 0.42, "r²SCAN": -0.14}, {"member": "(0/-1)", "HSE06": 0.89, "DD-r²SCAN": 1.39, "HISS": 1.29, "r²SCAN": 0.55}], "agreement": {"margin": 0.03, "all methods": {"on_each_pair's_order": {"disagree": 0}}, "DD-r²SCAN against HSE06": {"on_each_member's_sign": {"agree": 2, "disagree": 0}, "on_each_pair's_order": {"disagree": 0}, "mean_difference": 0.465, "mean_absolute_difference_as_percent_of_the_mean_size": 91.2, "mean_absolute_difference_in_changes_between_members_as_percent_of_their_mean_size": 9.2}, "HISS against HSE06": {"on_each_member's_sign": {"agree": 2, "disagree": 0}, "on_each_pair's_order": {"disagree": 0}, "mean_difference": 0.345, "mean_absolute_difference_as_percent_of_the_mean_size": 67.6, "mean_absolute_difference_in_changes_between_members_as_percent_of_their_mean_size": 14.5}, "r²SCAN against HSE06": {"on_each_pair's_order": {"disagree": 0}, "mean_difference": -0.305, "mean_absolute_difference_as_percent_of_the_mean_size": 59.8, "mean_absolute_difference_in_changes_between_members_as_percent_of_their_mean_size": 9.2}}}, {"quantity": "the mean of the two charges' relaxation energies, in eV", "methods_and_checks": ["DFT, in supercells of 120 to 224 sites, with the screened hybrid HSE06, r²SCAN with 1/ε∞ of exact exchange (DD-r²SCAN), the middle-range hybrid HISS and plain r²SCAN. Each has its own band edges and its own curves, along the line between the two charges' minima. A small v is a vacancy. These missed their lab check: 20 in HSE06, mostly in GaN, were too large by 0.17 eV on average (53% of their mean), as an offset and not a factor, though changes within a host were good to 28%."], "members": [{"member": "(+1/0)", "note": "r²SCAN's rests on an extended curve.", "HSE06": 0.53, "DD-r²SCAN": 0.66, "HISS": 0.78, "r²SCAN": 0.35}, {"member": "(0/-1)", "HSE06": 0.66, "DD-r²SCAN": 0.79, "HISS": 0.89, "r²SCAN": 0.47}], "agreement": {"margin": 0.03, "all methods": {"on_each_member's_sign": {"agree": 2, "disagree": 0}, "on_each_pair's_order": {"disagree": 0}}, "DD-r²SCAN against HSE06": {"on_each_member's_sign": {"agree": 2, "disagree": 0}, "on_each_pair's_order": {"disagree": 0}, "mean_difference": 0.13, "mean_absolute_difference_as_percent_of_the_mean_size": 21.8, "mean_absolute_difference_in_changes_between_members_as_percent_of_their_mean_size": 0.0}, "HISS against HSE06": {"on_each_member's_sign": {"agree": 2, "disagree": 0}, "on_each_pair's_order": {"disagree": 0}, "mean_difference": 0.24, "mean_absolute_difference_as_percent_of_the_mean_size": 40.3, "mean_absolute_difference_in_changes_between_members_as_percent_of_their_mean_size": 15.4}, "r²SCAN against HSE06": {"on_each_member's_sign": {"agree": 2, "disagree": 0}, "on_each_pair's_order": {"disagree": 0}, "mean_difference": -0.185, "mean_absolute_difference_as_percent_of_the_mean_size": 31.1, "mean_absolute_difference_in_changes_between_members_as_percent_of_their_mean_size": 7.7}}}, {"quantity": "the classical barrier to capturing a hole, in eV, where the level is in the gap and the curves give one under 2.5", "methods_and_checks": ["DFT, in supercells of 120 to 224 sites, with the screened hybrid HSE06, r²SCAN with 1/ε∞ of exact exchange (DD-r²SCAN), the middle-range hybrid HISS and plain r²SCAN. Each has its own band edges and its own curves, along the line between the two charges' minima. A small v is a vacancy. These missed their lab check: half of 16 in HSE06 were 0.12 to 2.3 eV where the measured activation energy is under 0.09, so a high one doesn't show that the real capture is slow."], "members": [{"member": "(+1/0)", "HSE06": 0.08, "DD-r²SCAN": 0.0, "HISS": 0.03}, {"member": "(0/-1)", "note": "HSE06's, DD-r²SCAN's, HISS's and r²SCAN's rest on an extended curve.", "HSE06": 0.06, "r²SCAN": 0.02}]}]}